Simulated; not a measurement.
{"formula": "Cs3SrCa2F9", "space_group": "P-3m1", "property": "refractive index and optical absorption", "method": {"name": "r²SCAN by independent particles, moved to HSE06's gap, without excitons, local fields, phonons or spin–orbit coupling", "program": "dft", "known_error": "In our tests on 54 crystals with direct gaps over 1.2 eV, it missed the refractive index measured below the gap by 3% on average, while Abbe numbers were about a quarter too high, and absorption near the edge was often only half the measured."}, "notes": ["The onsets rest on HSE06's gap, which is too narrow in such halides, and leave out excitons, which lower a real edge and so take back part of that error. In our tests on five, that gap lay from 1.5 eV under the measured edge of absorption to 0.3 above it.", "The remaining notes are on the crystal's structure and ground state.", "The gap of a halide in r²SCAN is typically 25 to 35% too narrow, by our tests."], "structure": {"cell": {"a": 6.496, "c": 7.967}, "sites": [["Cs", "1a", 0, 0, 0], ["Cs", "2d", "1/3", "2/3", 0.3316], ["Sr", "1b", 0, 0, 0.5], ["Ca", "2d", "1/3", "2/3", 0.8407], ["F", "3e", 0.5, 0, 0], ["F", "6i", 0.1722, 0.8278, 0.6752]], "relaxed_in": "r²SCAN", "starting_structure": "a calculated one from the Alexandria database"}, "values": {"refractive_index_at_long_wavelengths": 1.49, "electronic_permittivity": 2.23, "refractive_index_at_589_nm": 1.5, "birefringence_at_long_wavelengths": 0.0, "birefringence_at_589_nm": 0.0, "abbe_number": 89, "onset_of_direct_absorption_at_1_per_μm_eV": 8.98, "onset_above_band_gap_eV": 0.04, "onset_of_direct_absorption_at_10_per_μm_eV": 9.84, "direct_absorption_at_589_nm_per_μm": 0, "efficiency_of_an_ideal_solar_cell_0.5_μm_thick_by_direct_absorption_percent": 0.0}, "ground_state": {"method": "r²SCAN", "program": "dft", "energy_above_hull_meV_per_atom": 7, "magnetic_order": "none"}, "notes_on_the_results": {"notes": ["Every transition is moved up by 1.19 eV, which makes the least direct gap 8.97 eV, as in HSE06. The band gap in HSE06 is 8.94 eV, and without phonons nothing is absorbed between the two.", "The transition across r²SCAN's least direct gap, at Γ, is allowed: its Kane energy 2|p|²/m is 6.70 eV, as a mean over polarisations. That is summed over the 4 transitions within about 0.03 eV of the lowest.", "Up to 16 eV, the mean ε₂, smoothed by 0.1 eV, has peaks of 4.0 at 11.2 eV and 5.0 at 15.4 eV."]}, "run_times": {"this_property": ["HSE06 single point with band energies (15 atoms, 18 k-points, bands at 3 k-points): 17 s on 16 vCPUs (Intel Xeon).", "r²SCAN single point with independent-particle optics (15 atoms, 72 k-points, 145 bands, k·p interpolation between the k-points): 2.5 min on 4 vCPUs (Intel Xeon).", "r²SCAN single point with independent-particle optics (15 atoms, 72 k-points, 1 k-point for the optics, 60 empty bands): 35 s on 4 vCPUs (Intel Xeon).", "Together these used 17 vCPU-minutes."]}}